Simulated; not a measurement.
{"material": "amorphous SiO₂/largely crystalline HfO₂ with an oxide layer of 50% Mo and 50% Zr", "family": "dipole layers between amorphous silica and largely crystalline hafnia", "design": {"dopant": "Zr", "codopant": "Mo", "share": 50}, "added_cations_1e14_per_cm2": {"Mo": 3.63, "Zr": 3.63}, "method": "Learned potentials made this structure. NEP89 quenched the two films, and PET-MAD relaxed them, and then, with every mass set to 25 u, melted the middle of the stack at 5000 K, held it at 3200 K for 4.5 ps, cooled it to 1400 K in 9 ps and then to 100 K, and relaxed it. r²SCAN at 500 eV (PAW, Γ point, dipole correction) then relaxed it for up to 12 steps, towards 0.12 eV/Å. Atoms tagged 0 stayed where the potentials put them, and those tagged 2 moved as one body. The undoped stacks' and crystalline oxides' values were calculated beforehand in the DFT code, with the same PAW files. A threshold shift is the vacuum step of a blank, which is the same stack with a layer of HfO₂, less this stack's.", "check_against_measurements": "This method missed its check: for six elements, differences between mean shifts were 0.32 V off, where 0.25 was allowed and predicting no change gives 0.44. That supports a large change's direction, and not its size. The other quantities are unchecked. No measured shift was compared for Mo. No measured shift was compared for Zr.", "limits": "There is no silicon channel, gate metal or fixed charge, and the layer was put at the interface by hand. The potentials have no explicit long-range electrostatics. PET-MAD's energies favour large dipoles more than r²SCAN's do, so it probably exaggerates differences between layers. The slab's free faces can set its gap. The melt's height is fixed by an assumed volume for each oxide, which the added thickness mostly repeats.", "note": "This is one small glass. Its step scatters from glass to glass by 0.6 to 1.2 V, depending on the layer, so only the mean of many is a prediction. A state's shares are as the DFT code divides it among the atoms, and another division would give other shares.", "zero_of_the_shifts": "The blank only adds HfO₂ to HfO₂, which should shift nothing, yet its vacuum step lies 0.26 ± 0.05 V from that of the stack with no layer, for an unknown cause. So the zero of these shifts is unsure by about that much, and those from the blank were mostly more negative than the measured ones. This layer's mean shift is negative from the blank and positive from the stack with no layer, so the calculation doesn't show which way it moves a threshold.", "threshold_shift_of_all_cells_V": {"mean": -0.153, "standard_error": 0.071, "cells": 123, "mean_from_the_stack_with_no_layer": 0.115}, "r2SCAN": {"vacuum_step_hafnia_less_silica_eV": -1.467, "slab_gap_eV": 2.469, "highest_filled_state_shares": {"Si": 0.0, "O": 0.96, "Hf": 0.04, "Zr": 0.0, "Mo": 0.0}, "lowest_empty_state_shares": {"Si": 0.0, "O": 0.39, "Hf": 0.03, "Zr": 0.02, "Mo": 0.56}, "threshold_shift_V": -0.328, "largest_force_left_eV_per_angstrom": 0.101, "dopants": {"Mo": {"effective_coordination_number": 4.42, "oxygen_bond_angstrom": 1.826, "share_of_its_oxygens_on_Si": 0.17, "share_of_its_oxygens_on_Hf": 0.44}, "Zr": {"effective_coordination_number": 5.17, "oxygen_bond_angstrom": 2.06, "share_of_its_oxygens_on_Si": 0.21, "share_of_its_oxygens_on_Hf": 0.63}}, "Si_O_Si_bridges": 44, "oxygens_on_one_Si": 8, "O_O_bonds": 0}, "structure_from_the_learned_potentials": {"cell_angstrom": [10.5, 10.5, 30.0], "elements": "Si O O Si O O Si O O O O O O O O O O O Si Si O Si O O O O Si Si O O Si O O Si Si O Si O Si Si O O O O Si Si O O O O O O O Si Si O O O Si Si Si O O Si O O O Si O O O Si O O O O Hf O O O O Hf O O O O Hf O O O O O O Hf O Hf O O Hf O O O O Hf Hf Hf Hf Hf O Hf Hf Hf Hf O Hf Hf Hf O Hf O O O O Hf O Hf O O O O O O O O O O Hf O O Hf O Hf O O Zr O O O Zr Mo O Mo O O O O O Zr O Mo Zr O Mo O O O O O O O O O", "tags": "0010011010001101100100001001101110110010011110000110110111001001011101011112112111121122221212222122122211212111212211221112211122121222112221121111111111111111111111111111", "positions_angstrom": [[9.808, 4.388, 6.084], [6.827, 3.411, 7.878], [9.63, 6.943, 12.131], [0.954, 9.727, 6.532], [6.502, 7.398, 5.536], [4.953, 6.883, 9.981], [3.02, 4.52, 9.29], [2.878, 5.903, 8.44], [8.372, 7.674, 9.872], [0.759, 0.532, 5.546], [5.803, 4.938, 6.088], [9.678, 7.114, 7.54], [5.685, 5.646, 12.389], [6.774, 0.427, 12.572], [9.866, 4.404, 7.699], [2.921, 8.263, 9.331], [2.705, 5.61, 17.24], [4.779, 7.23, 7.373], [6.358, 0.833, 6.52], [7.974, 9.784, 13.052], [8.28, 4.0, 5.69], [10.03, 7.358, 5.977], [0.396, 3.266, 5.592], [7.738, 0.859, 7.419], [6.198, 4.622, 10.121], [0.888, 8.255, 5.851], [6.811, 3.658, 6.282], [9.461, 8.1, 10.998], [2.153, 9.904, 11.212], [4.859, 0.7, 7.236], [10.422, 4.21, 9.184], [2.135, 7.18, 11.723], [6.238, 3.067, 12.651], [3.263, 0.778, 7.67], [5.845, 3.36, 9.184], [3.612, 4.843, 10.783], [3.914, 7.117, 8.716], [10.159, 9.804, 7.554], [6.806, 1.884, 11.711], [6.037, 6.415, 6.731], [4.265, 3.652, 8.697], [0.301, 4.448, 12.372], [6.146, 2.057, 10.191], [1.536, 3.89, 9.308], [5.101, 5.541, 10.884], [0.844, 1.93, 6.397], [7.196, 6.24, 7.89], [6.655, 10.052, 5.539], [10.175, 5.834, 5.41], [3.074, 1.903, 11.789], [9.962, 5.451, 10.12], [2.39, 1.992, 6.96], [0.36, 8.366, 10.243], [3.229, 0.583, 10.893], [7.415, 8.677, 5.933], [8.85, 9.388, 11.76], [9.635, 2.993, 9.819], [3.256, 0.89, 9.291], [9.21, 0.554, 8.066], [8.287, 7.394, 8.308], [9.648, 1.698, 10.753], [6.299, 2.237, 5.675], [8.869, 8.301, 5.289], [1.928, 8.407, 10.638], [10.222, 1.77, 7.596], [8.203, 4.797, 12.196], [8.399, 1.952, 11.723], [6.803, 4.574, 12.965], [7.6, 8.695, 7.575], [9.25, 0.509, 9.684], [2.43, 9.941, 7.2], [9.649, 5.357, 11.738], [4.283, 3.346, 19.366], [3.862, 8.306, 17.506], [6.132, 5.501, 21.034], [6.244, 9.091, 24.7], [6.309, 4.173, 19.44], [2.469, 0.175, 20.905], [2.746, 9.094, 24.702], [1.159, 3.303, 20.08], [1.808, 8.167, 19.492], [4.926, 2.15, 17.765], [8.003, 3.456, 20.443], [4.49, 6.688, 22.697], [2.768, 5.753, 20.814], [6.622, 7.854, 19.885], [4.489, 2.69, 24.274], [9.742, 6.652, 24.659], [0.992, 9.413, 22.889], [2.742, 3.839, 24.711], [9.218, 5.633, 16.39], [6.24, 1.398, 24.645], [8.982, 9.953, 14.276], [2.743, 0.028, 23.168], [0.984, 1.442, 22.689], [6.244, 0.029, 23.172], [4.488, 1.438, 22.688], [4.689, 5.933, 18.775], [9.744, 0.032, 23.175], [9.744, 9.096, 24.706], [9.617, 7.911, 20.44], [4.493, 9.411, 22.883], [7.993, 1.442, 22.692], [4.494, 7.944, 24.278], [0.87, 1.335, 20.418], [8.026, 1.443, 20.57], [0.99, 2.69, 24.279], [1.294, 1.939, 16.501], [6.237, 3.839, 24.701], [0.819, 6.865, 20.537], [8.12, 6.716, 20.561], [7.357, 5.055, 16.438], [7.995, 7.945, 24.279], [3.695, 6.836, 15.212], [6.24, 5.279, 23.178], [2.741, 5.28, 23.184], [4.53, 6.824, 20.545], [0.674, 3.68, 17.538], [0.993, 7.946, 24.284], [9.74, 1.4, 24.649], [9.752, 5.355, 21.002], [5.886, 3.954, 17.37], [9.653, 1.094, 16.522], [9.742, 5.282, 23.185], [7.996, 6.69, 22.696], [2.807, 9.778, 19.119], [7.867, 0.037, 18.694], [4.337, 8.781, 20.168], [7.993, 4.164, 22.891], [7.996, 9.413, 22.886], [4.591, 0.228, 18.382], [2.743, 6.651, 24.655], [6.455, 0.155, 21.047], [2.738, 1.397, 24.639], [0.992, 4.166, 22.896], [6.246, 6.649, 24.649], [6.054, 9.694, 19.437], [9.715, 0.388, 21.098], [4.488, 4.162, 22.886], [7.99, 2.693, 24.278], [9.74, 3.841, 24.711], [2.479, 4.197, 18.769], [6.525, 2.093, 19.115], [0.988, 6.693, 22.701], [0.576, 6.103, 16.682], [4.12, 7.981, 13.016], [4.623, 10.297, 11.377], [8.388, 3.341, 17.459], [0.305, 9.354, 15.124], [2.466, 6.746, 13.576], [3.055, 2.684, 17.243], [4.246, 6.73, 16.922], [1.583, 0.1, 15.842], [7.909, 5.472, 18.876], [6.726, 1.383, 16.582], [0.43, 1.661, 11.708], [1.474, 8.4, 13.891], [1.598, 2.978, 12.73], [0.277, 8.026, 16.575], [8.238, 1.494, 17.492], [9.699, 4.077, 19.165], [0.636, 5.709, 18.866], [5.085, 9.447, 12.974], [6.97, 4.718, 14.563], [1.23, 6.07, 14.756], [1.404, 2.615, 14.646], [6.037, 6.629, 16.62], [1.501, 0.746, 18.568], [6.772, 8.678, 13.35], [4.555, 10.348, 14.286], [9.55, 1.954, 19.161], [2.823, 5.085, 13.167]]}, "structure_after_r2SCAN": {"cell_angstrom": [10.5, 10.5, 30.0], "elements": "Si O O Si O O Si O O O O O O O O O O O Si Si O Si O O O O Si Si O O Si O O Si Si O Si O Si Si O O O O Si Si O O O O O O O Si Si O O O Si Si Si O O Si O O O Si O O O Si O O O O Hf O O O O Hf O O O O Hf O O O O O O Hf O Hf O O Hf O O O O Hf Hf Hf Hf Hf O Hf Hf Hf Hf O Hf Hf Hf O Hf O O O O Hf O Hf O O O O O O O O O O Hf O O Hf O Hf O O Zr O O O Zr Mo O Mo O O O O O Zr O Mo Zr O Mo O O O O O O O O O", "tags": "0010011010001101100100001001101110110010011110000110110111001001011101011112112111121122221212222122122211212111212211221112211122121222112221121111111111111111111111111111", "positions_angstrom": [[9.808, 4.388, 6.084], [6.827, 3.411, 7.878], [9.625, 7.04, 12.076], [0.954, 9.727, 6.532], [6.502, 7.398, 5.536], [4.924, 6.92, 9.985], [3.007, 4.514, 9.275], [2.878, 5.903, 8.44], [8.325, 7.719, 9.866], [0.759, 0.532, 5.546], [5.803, 4.938, 6.088], [9.678, 7.114, 7.54], [5.645, 5.717, 12.345], [6.698, 0.505, 12.545], [9.866, 4.404, 7.699], [2.896, 8.282, 9.265], [2.385, 6.092, 17.14], [4.779, 7.23, 7.373], [6.358, 0.833, 6.52], [7.899, 9.888, 13.005], [8.28, 4.0, 5.69], [10.03, 7.358, 5.977], [0.396, 3.266, 5.592], [7.738, 0.859, 7.419], [6.169, 4.663, 10.097], [0.888, 8.255, 5.851], [6.811, 3.658, 6.282], [9.422, 8.2, 10.957], [2.128, 9.956, 11.139], [4.859, 0.7, 7.236], [10.402, 4.247, 9.184], [2.022, 7.23, 11.585], [6.268, 3.157, 12.65], [3.263, 0.778, 7.67], [5.845, 3.383, 9.178], [3.584, 4.846, 10.775], [3.914, 7.117, 8.716], [10.159, 9.804, 7.554], [6.811, 1.958, 11.714], [6.037, 6.415, 6.731], [4.265, 3.652, 8.697], [0.278, 4.546, 12.241], [6.156, 2.103, 10.199], [1.514, 3.901, 9.33], [5.063, 5.569, 10.861], [0.844, 1.93, 6.397], [7.196, 6.24, 7.89], [6.655, 10.052, 5.539], [10.175, 5.834, 5.41], [3.099, 1.947, 11.756], [9.932, 5.541, 10.037], [2.39, 1.992, 6.96], [0.295, 8.49, 10.161], [3.221, 0.625, 10.863], [7.415, 8.677, 5.933], [8.797, 9.469, 11.734], [9.568, 3.068, 9.828], [3.248, 0.942, 9.273], [9.21, 0.554, 8.066], [8.287, 7.394, 8.308], [9.634, 1.756, 10.736], [6.299, 2.237, 5.675], [8.869, 8.301, 5.289], [1.873, 8.482, 10.53], [10.222, 1.77, 7.596], [8.179, 4.9, 12.11], [8.406, 1.969, 11.748], [6.793, 4.688, 12.902], [7.6, 8.695, 7.575], [9.239, 0.557, 9.681], [2.43, 9.941, 7.2], [9.62, 5.465, 11.653], [3.846, 3.938, 19.109], [3.485, 8.809, 17.242], [5.653, 6.118, 20.78], [5.738, 9.73, 24.414], [5.804, 4.79, 19.186], [1.973, 0.76, 20.613], [2.239, 9.733, 24.416], [0.627, 3.85, 19.85], [1.362, 8.744, 19.212], [4.502, 2.745, 17.459], [7.513, 4.062, 20.178], [3.984, 7.327, 22.412], [2.315, 6.362, 20.552], [6.139, 8.493, 19.68], [3.982, 3.329, 23.988], [9.236, 7.291, 24.373], [0.486, 10.052, 22.603], [2.236, 4.478, 24.426], [8.872, 6.22, 16.318], [5.733, 2.037, 24.359], [8.888, 10.166, 14.221], [2.236, 0.667, 22.883], [0.478, 2.082, 22.403], [5.738, 0.668, 22.886], [3.982, 2.077, 22.402], [4.419, 6.544, 18.568], [9.237, 0.671, 22.889], [9.238, 9.735, 24.421], [9.159, 8.482, 20.084], [3.987, 10.05, 22.597], [7.486, 2.08, 22.407], [3.988, 8.583, 23.993], [0.35, 1.892, 20.173], [7.52, 2.058, 20.297], [0.483, 3.329, 23.993], [0.848, 2.341, 16.334], [5.731, 4.478, 24.416], [0.352, 7.435, 20.228], [7.642, 7.329, 20.274], [7.018, 5.636, 16.28], [7.489, 8.584, 23.994], [3.389, 7.125, 15.049], [5.734, 5.918, 22.892], [2.235, 5.919, 22.898], [4.054, 7.464, 20.302], [0.246, 4.201, 17.245], [0.487, 8.586, 23.998], [9.234, 2.039, 24.364], [9.253, 5.961, 20.718], [5.417, 4.586, 17.095], [9.215, 1.702, 16.285], [9.236, 5.921, 22.899], [7.489, 7.33, 22.411], [2.329, 10.368, 18.814], [7.39, 0.611, 18.388], [3.85, 9.409, 19.883], [7.487, 4.804, 22.606], [7.49, 10.052, 22.601], [4.115, 0.825, 18.084], [2.236, 7.29, 24.369], [5.941, 0.787, 20.753], [2.232, 2.036, 24.354], [0.485, 4.805, 22.611], [5.739, 7.288, 24.364], [5.568, 10.305, 19.151], [9.187, 0.967, 20.823], [3.981, 4.801, 22.601], [7.484, 3.332, 23.993], [9.233, 4.48, 24.425], [1.993, 4.655, 18.548], [6.067, 2.682, 18.808], [0.482, 7.332, 22.415], [0.292, 6.416, 16.408], [4.078, 7.983, 12.828], [4.607, 10.316, 11.299], [7.938, 3.925, 17.229], [0.287, 9.641, 14.898], [2.298, 6.881, 13.439], [2.586, 3.171, 17.062], [3.949, 7.221, 16.767], [1.335, 0.483, 15.819], [7.406, 6.072, 18.603], [6.271, 1.998, 16.284], [0.452, 1.734, 11.634], [1.48, 8.651, 13.712], [1.611, 3.125, 12.592], [0.189, 8.357, 16.34], [7.772, 2.066, 17.225], [9.215, 4.66, 18.893], [0.228, 6.198, 18.621], [5.033, 9.446, 12.889], [6.922, 4.97, 14.469], [0.904, 6.286, 14.464], [1.216, 2.853, 14.462], [5.721, 7.245, 16.366], [0.972, 1.328, 18.324], [6.743, 8.744, 13.314], [4.414, 10.307, 14.188], [9.049, 2.535, 18.9], [2.75, 5.21, 13.157]]}, "run_times": ["melt and quench of 2 cells with the learned potential PET-MAD, 64 runs (172 atoms): 2,144 to 6,633 s each on 4 vCPUs (AMD EPYC, Intel Xeon).", "r²SCAN relaxation, 127 runs (172 atoms): 118 to 975 s each on 16 vCPUs (AMD EPYC, Intel Xeon).", "HSE06 single point, 4 runs (172 atoms): 532 to 841 s each on 16 vCPUs (AMD EPYC)."]}